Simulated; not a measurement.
{"property": "formation energy and charge levels of a defect in a 2D semiconductor or insulator", "host": "monolayer WSe₂ (2H) under 2% biaxial compression", "formula": "WSe2", "defect": "C on a site of Se", "symbol": "C_Se", "series": ["Atoms on a site of Se, in monolayer WSe₂ under 2% biaxial compression, with what is put in changing", "C_Se in monolayer WSe₂, with the biaxial strain changing"], "method": "Plane-wave PAW DFT in our DFT code, on a free-standing monolayer that repeats only in its plane, with no symmetry and no vibrations. r²SCAN+rVV10 made 64 rough relaxations in a cell of 48 sites at one k-point, from different sites, remade bonds, random moves and net spins, and from the lowest neutral shapes among 120 relaxations in the learned potential PET-MAD and in another. r²SCAN+rVV10 relaxed the lowest few at each charge in the main cell of 108 sites at Γ, and HSE06, which has no dispersion here, relaxed the lowest few of those, and each charge's shape at the next. r²SCAN+rVV10 also tried HSE06's lowest. rev-vdW-DF2 relaxed only r²SCAN+rVV10's lowest, or failing that HSE06's. Each of these three functionals has its own lattice, which is strained and held. Forces were brought under 0.025 eV/Å. The charges from −2 to +2 were tried. The screened hybrid is a single point on HSE06's structure. It is r²SCAN with a share of exact exchange that follows the sheet's calculated screening, from 7% at short range to 100% at long range. Spin–orbit coupling is only in the values that name it, which are single points with any moment along the normal. Each listed charge's lowest state in the main cell was tested by our DFT code's search for lower electronic states. A charged cell is corrected to a lone defect by our own form of the dielectric-slab correction (after Komsa and others, Phys. Rev. X 4, 031044), with r²SCAN+rVV10's static polarisabilities and the far atoms' potentials.", "lab_check_and_known_error": "This kind missed its lab check for levels, sites and ionisation energies, and passed it for the type of doping. The levels were measured by tunnelling in Mo and W dichalcogenides on substrates, while these sheets are free, and are themselves uncertain by 0.1 to 0.35 eV. With spin–orbit shifts added, HSE06's one-electron levels missed 21 measured depths by 0.30 eV on average (14% of the gap, against a mark of 10%), mostly by being shallower, and ordered 87% of clearly different pairs rightly. Its charge transition levels missed 12 by 0.29 eV (15%), the screened hybrid's by 0.27 (14%), and both ordered only 55% rightly. HSE06 had the measured type of doping in 24 of 26 cases, and the site, shape or spin in 10 of 14, some of them measured on thicker crystals, and two hosts' ionisation energies missed by 3% on average. Before doubtful measurements were set aside those were 25 of 29, 10 of 15 and, for three hosts, 6%. No formation energy was checked against a measurement. In r²SCAN+rVV10, and mostly in Mo and W dichalcogenides, a cell about twice as large moved formation energies and levels by 0.02 eV on average (under 1% of the mean energy or gap), though a shallow carrier's can move by 0.2. In that functional VASP repeated 49 formation energies to 0.02 eV on average (0.7% of their mean size), and 99 levels to under 0.01 eV (0.3% of the gap). In 59 cases from across this kind, a search with three times the starts found an HSE06 state that was over 0.1 eV lower (4% of a typical gap) at 10 of 195 charges, by up to 0.85 eV, though at none in a Mo or W dichalcogenide.", "definitions": "A defect counts as named while its guests stay near their sites and no other atom leaves its own by most of a bond. Other defects of the same atoms, such as swaps, weren't searched in full. Charge transition levels are thermodynamic, between the lowest shapes and spins found at each charge, and include the weakly screened energy of charging a sheet in vacuum. Of the band gaps, only the screened hybrid's and G₀W₀'s have that energy too, so a level just beyond another method's edge (a negative depth) can be inside a free sheet's gap. The screened hybrid's depths can be a few tenths of an eV too large, as its gap is mostly wider than G₀W₀'s and lacks spin–orbit coupling. A substrate or a dielectric would narrow the gap, and make donors and acceptors shallower. A carrier spreads over the cell if its mean weight on the outer half of the atoms is over 60% of that on all. A charge that is only such a carrier isn't counted, and a method that doesn't hold a charge has no value for its levels. A defect that is positive at mid-gap acts as a donor, and one that is negative as an acceptor, while a neutral one may still be a deep trap. There two charges are given where a level lies within 0.1 eV, and a neutral defect's spread carrier counts as given up. The screening length is 2π times the in-plane polarisability. One-electron levels are Kohn–Sham eigenvalues above that method's valence band, aligned by the far atoms with no charge correction. They're among the ten bands on either side of the last filled one, less those that spread over the cell. Without spin or spin–orbit coupling each holds two electrons. HSE06's solid reservoirs have r²SCAN+rVV10's cells, which are scaled to its own minimum unless they hold layers, chains or molecules. In a limit that is rich in one of the host's elements, the monolayer sets the other's, and no further compound is considered. A method in which the monolayer is unstable against its elements has no such limits. Heights count from the bent sheet, and nearest atoms are in Å from the defect's middle, with z along the normal. Moments are Hirshfeld's. A small v is a vacancy.", "notes": ["At the charge +2, r²SCAN+rVV10 didn't hold a further hole at the defect.", "At the charge +1, HSE06 didn't hold a further hole at the defect."], "host_values": {"lattice_constants_Å": {"HSE06": [3.221], "r²SCAN+rVV10": [3.233], "rev-vdW-DF2": [3.238]}, "bonds_in_HSE06_Å": {"W–Se": [2.51]}, "band_gap_eV": {"HSE06": 2.15, "screened hybrid": 2.67, "r²SCAN+rVV10": 1.77, "rev-vdW-DF2": 1.55, "r²SCAN+rVV10 with spin–orbit coupling": 1.42}, "valence_band_from_the_vacuum_eV": {"HSE06": -5.4, "screened hybrid": -5.7, "r²SCAN+rVV10": -5.26, "rev-vdW-DF2": -5.24, "r²SCAN+rVV10 with spin–orbit coupling": -5.03}, "static_screening_length_in_r²SCAN+rVV10_Å": 43.5, "formation_energy_eV_per_formula_unit": {"HSE06": -1.9, "r²SCAN+rVV10": -1.58, "rev-vdW-DF2": -1.44}}, "formation_energy_when_neutral_eV": {"from graphite and solid Se (P3_121)": {"HSE06": 3.23, "r²SCAN+rVV10": 3.01, "rev-vdW-DF2": 2.82}, "on the two limits": "They are lower bounds, since a guest's own compounds with the host's elements may form first, which can raise them by several eV.", "W-rich, with C from graphite": {"HSE06": 2.28, "r²SCAN+rVV10": 2.22, "rev-vdW-DF2": 2.1}, "Se-rich, with C from graphite": {"HSE06": 3.23, "r²SCAN+rVV10": 3.01, "rev-vdW-DF2": 2.82}}, "charge_with_the_Fermi_level_at_mid_gap": {"HSE06": "0", "screened hybrid": "0 or -1", "r²SCAN+rVV10": "0", "rev-vdW-DF2": "0"}, "charges_stable_within_the_gap": {"HSE06": [0, -1], "screened hybrid": [0, -1]}, "charge_transition_levels": [{"transition": "(0/-1)", "from_the_vacuum_eV": {"HSE06": -4.21, "screened hybrid": -4.27, "r²SCAN+rVV10": -4.25, "rev-vdW-DF2": -4.23, "r²SCAN+rVV10 with spin–orbit coupling": -4.24}, "above_the_valence_band_eV": {"HSE06": 1.19, "screened hybrid": 1.43, "r²SCAN+rVV10": 1.01, "rev-vdW-DF2": 1.01, "r²SCAN+rVV10 with spin–orbit coupling": 0.79}, "below_the_conduction_band_eV": {"HSE06": 0.96, "screened hybrid": 1.24, "r²SCAN+rVV10": 0.75, "rev-vdW-DF2": 0.54, "r²SCAN+rVV10 with spin–orbit coupling": 0.63}}, {"transition": "(-1/-2)", "from_the_vacuum_eV": {"HSE06": -2.99, "screened hybrid": -3.03, "r²SCAN+rVV10": -3.08, "rev-vdW-DF2": -3.21, "r²SCAN+rVV10 with spin–orbit coupling": -3.08}, "above_the_valence_band_eV": {"HSE06": 2.42, "screened hybrid": 2.67, "r²SCAN+rVV10": 2.18, "rev-vdW-DF2": 2.03, "r²SCAN+rVV10 with spin–orbit coupling": 1.95}, "below_the_conduction_band_eV": {"HSE06": -0.27, "screened hybrid": 0.0, "r²SCAN+rVV10": -0.42, "rev-vdW-DF2": -0.48, "r²SCAN+rVV10 with spin–orbit coupling": -0.53}}], "agreement_of_the_methods": "HSE06, r²SCAN+rVV10 and rev-vdW-DF2 agree on the sign of the formation energy from the elements, and span 0.41 eV, or 13% of the largest. HSE06, screened hybrid, r²SCAN+rVV10 and rev-vdW-DF2 agree on its charge at mid-gap, though a level lies close to there. From the vacuum, the 4 functionals' (0/-1) levels span 0.06 eV, or 3% of HSE06's gap. From the vacuum, the 4 functionals' (-1/-2) levels span 0.22 eV, or 10% of HSE06's gap.", "states": [{"charge": 0, "method": "HSE06", "net_spin_μB": 0, "structure": "One C lies 0.89 Å inwards from a site of Se, with 3 W at 2.01 Å.", "Bader_charges_e": ["C -1.06"], "one_electron_levels_in_the_gap_eV": {"HSE06": ["1.17: empty, 39% on Se, 34% on W, 27% on C"], "r²SCAN+rVV10 with spin–orbit coupling": ["0.58 (×2): empty"]}, "nearest_atoms": ["C 0.00 0.00 0.72", "W 0.00 -1.82 -0.14", "W -1.57 0.91 -0.14", "W 1.57 0.91 -0.14", "Se 0.00 0.00 -1.93", "Se -1.57 2.73 1.60", "Se 1.58 -2.73 1.60", "Se 3.15 -0.01 1.60", "Se -3.15 -0.01 1.60", "Se 1.57 2.73 1.60", "Se -1.58 -2.73 1.60", "W 3.23 -1.86 -0.07", "W 0.00 3.73 -0.07", "W -3.23 -1.86 -0.07"]}, {"charge": -1, "method": "HSE06", "net_spin_μB": 1, "structure": "One C lies 0.76 Å inwards from a site of Se, with 3 W at 2.03 Å.", "largest_moments_μB": ["C 0.42", "Se 0.07"], "Bader_charges_e": ["C -1.12"], "one_electron_levels_in_the_gap_eV": {"HSE06": ["0.57: up, filled, 40% on W, 35% on Se, 25% on C", "1.67: down, empty, 40% on Se, 37% on W, 23% on C"], "r²SCAN+rVV10 with spin–orbit coupling": ["0.36: filled", "1.06: empty"]}, "charge_correction_eV": 0.78, "nearest_atoms": ["C 0.00 0.00 0.85", "W 0.00 -1.77 -0.13", "W -1.54 0.89 -0.13", "W 1.54 0.89 -0.13", "Se 0.00 0.00 -1.95", "Se -1.57 2.72 1.61", "Se 3.14 0.00 1.60", "Se 1.57 -2.72 1.60", "Se 1.57 2.72 1.60", "Se -3.14 0.00 1.61", "Se -1.57 -2.72 1.61", "W 3.22 -1.86 -0.07", "W 0.00 3.72 -0.07", "W -3.22 -1.86 -0.07"]}, {"charge": -2, "method": "HSE06", "net_spin_μB": 0, "structure": "One C lies 0.71 Å inwards from a site of Se, with 3 W at 2.00 Å.", "Bader_charges_e": ["C -1.21"], "one_electron_levels_in_the_gap_eV": {"HSE06": ["1.08: filled, 39% on W, 38% on Se, 23% on C"], "r²SCAN+rVV10 with spin–orbit coupling": ["0.78 (×2): filled"]}, "charge_correction_eV": 3.14, "nearest_atoms": ["C 0.00 0.00 0.90", "W 0.00 -1.72 -0.11", "W 1.49 0.86 -0.11", "W -1.49 0.86 -0.11", "Se 0.00 0.00 -2.00", "Se -1.58 2.71 1.61", "Se 1.56 -2.73 1.61", "Se 1.58 2.71 1.61", "Se -3.14 0.02 1.61", "Se -1.55 -2.73 1.61", "Se 3.14 0.02 1.61", "W 0.00 3.71 -0.06", "W -3.21 -1.85 -0.06", "W 3.21 -1.85 -0.06"]}], "run_times": ["r²SCAN+rVV10 single point in our DFT code (48 atoms): 22 s on 4 vCPUs (AMD EPYC).", "r²SCAN+rVV10 rough relaxations of the search, up to eight in turn, in our DFT code, 15 runs (48 atoms): 51 to 1,245 s each on 4 vCPUs (AMD EPYC, Intel Xeon).", "relaxations with a learned potential, and not DFT (48 atoms): 5 s on one shared H100.", "relaxations with the learned potential PET-MAD, and not DFT (48 atoms): 70 s on 16 vCPUs (AMD EPYC).", "r²SCAN+rVV10 single point in our DFT code, 5 runs (108 atoms): 54 to 187 s each on 16 vCPUs (AMD EPYC, Intel Xeon, Intel Xeon 6975P-C).", "r²SCAN+rVV10 relaxation in our DFT code, 7 runs (108 atoms): 83 to 388 s each on 16 vCPUs (AMD EPYC, Intel Xeon).", "HSE06 single point in our DFT code (108 atoms): 206 s on 16 vCPUs (Intel Xeon).", "HSE06 relaxation in our DFT code, 6 runs (108 atoms): 14 to 26 s each on one H100.", "HSE06 search for a lower electronic state in our DFT code, 3 runs (108 atoms): 39 to 63 s each on one H100.", "r²SCAN+rVV10 search for a lower electronic state in our DFT code, 3 runs (108 atoms): 400 to 1,138 s each on 16 vCPUs (AMD EPYC, Intel Xeon).", "screened hybrid single point in our DFT code (108 atoms): 26 s on one H100.", "screened hybrid single point with a search for a lower electronic state in our DFT code, 3 runs (108 atoms): 46 to 108 s each on one H100.", "rev-vdW-DF2 single point in our DFT code (108 atoms): 39 s on 16 vCPUs (Intel Xeon).", "rev-vdW-DF2 relaxation with a search for a lower electronic state in our DFT code, 3 runs (108 atoms): 115 to 530 s each on 16 vCPUs (Intel Xeon).", "r²SCAN+rVV10 spin–orbit single point in our DFT code (108 atoms): 21 s on one H100.", "r²SCAN+rVV10 spin–orbit single point with a search for a lower electronic state in our DFT code, 3 runs (108 atoms): 21 to 36 s each on one H100."]}